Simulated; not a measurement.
{"formula": "WNi5Rh6", "space_group": "C2/m", "property": "Bader charges", "method": {"name": "r²SCAN, with Bader's analysis of the density", "program": "our DFT code", "known_error": "In our tests on over 100 crystals, our DFT code's and VASP's mean charges of an element differed by 0.01 e in the median, and by about 0.3 e at most, in perchlorates, where our DFT code's match a calculation with all the electrons."}, "notes": ["Sites are numbered by element in the order of the structure's list, and are given only where an element's atoms differ by 0.05 e or more.", "A Bader charge is not an oxidation state: in a salt it's usually smaller, and in an alloy it also counts how the atoms share the space.", "Our own script averages the atoms' charges, and gives any maximum of the density on a bond between two like atoms of a non-metal or metalloid to those atoms.", "Electrons between the atoms, as in an electride, count as an atom's unless the density has a maximum there.", "The values leave out spin–orbit coupling.", "The remaining notes are on the crystal's structure and ground state.", "r²SCAN can give a metal moments that are too large, or that the real one lacks, and can choose the wrong order."], "structure": {"cell": {"a": 12.848, "b": 5.334, "c": 4.47, "beta": 92.87}, "sites": [["W", "2a", 0, 0, 0], ["Ni", "2b", 0, 0.5, 0], ["Ni", "4i", 0.1651, 0, 0.6586], ["Ni", "4i", 0.3327, 0, 0.3356], ["Rh", "4h", 0, 0.2546, 0.5], ["Rh", "8j", 0.1667, 0.252, 0.1622]], "relaxed_in": "r²SCAN", "starting_structure": "a calculated one from the Alexandria database"}, "values": {"mean_charges_e": {"W": 1.09, "Ni": 0.16, "Rh": -0.31}, "charges_of_unlike_sites_e": {"Ni1": 0.09, "Ni2": 0.16, "Ni3": 0.19}, "mean_basin_volumes_Å3": {"W": 12.8, "Ni": 10.6, "Rh": 14.6}}, "ground_state": {"method": "r²SCAN", "program": "our DFT code", "energy_above_hull_meV_per_atom": 79, "magnetic_order": "ferromagnetic"}, "run_times": {"this_property": ["Our DFT code, r²SCAN single point with Bader charges (12 atoms, 540 k-points, spin-polarised): 1.7 min on 16 vCPUs (Intel Xeon)."]}}